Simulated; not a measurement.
{"formula": "BaSe2", "space_group": "C2/c", "property": "point defect", "of": {"defect": "Ba vacancy"}, "method": {"name": "r²SCAN+rVV10 supercell at one k-point, searched from several starting structures in PBEsol, corrected for its size, and set against HSE06's band edges", "program": "VASP 6.6.1, with our DFT code for the band edges and the permittivity, and pydefect 0.10.1 for the correction", "known_error": "This sort of defect wasn't checked systematically, but donors' levels deeper than 0.1 eV were 0.4 eV from measured ones on average, and anion vacancies' 0.6 eV; formation energies were 0.5 eV off for Schottky and Frenkel pairs, nearly all in halides, and a like calculation of neutral oxygen vacancies was 0.8 eV off."}, "notes": ["Charges from +4 to −2 were calculated, in a supercell of 48 atoms whose images lie 9.9 Å apart. There, at one mean-value k-point, away from Γ, VASP relaxed 20 defect structures with PBEsol, and then, with r²SCAN+rVV10, the best at each charge that the defect held. A relaxation stops, often at its first step in the second functional, once it is predicted to gain under 4 meV more in the first or 8 meV in the second, and that gain is counted. One that runs out of steps may have up to 50 meV left. The size correction (after Kumagai and Oba) uses a static permittivity of 8.4 to 13.5 by axis.", "Two or more of the vacancy's holes can bond the anions around it in many ways, and the search began from few of those. In our tests on cations' vacancies a wider one lowered some states by over 1 eV, and changed the stable charges of 25 of 38, mostly by adding a positive one low in the gap. So at the charges that hold that many holes the energy may be too high, and a stable charge or a level may be missing or wrong."], "caution": "Some of these results are doubtful; see the notes after them.", "structure": {"cell": {"a": 9.775, "b": 4.915, "c": 9.314, "beta": 117.87}, "sites": [["Ba", "4e", 0, 0.1279, 0.25], ["Se", "8f", 0.1567, 0.3711, 0.0271]], "relaxed_in": "r²SCAN+rVV10", "starting_structure": "a measured one from the Crystallography Open Database"}, "values": {"host_band_gap_eV": 1.64, "stable_charges": [2, 1, 0, -1, -2], "further_charges_may_be_stable": true, "transition_levels": [{"charges": "+2/+1", "above_valence_band_eV": 0.06, "below_conduction_band_eV": 1.58}, {"charges": "+1/0", "above_valence_band_eV": 0.52, "below_conduction_band_eV": 1.12}, {"charges": "0/-1", "above_valence_band_eV": 0.63, "below_conduction_band_eV": 1.01}, {"charges": "-1/-2", "above_valence_band_eV": 0.96, "below_conduction_band_eV": 0.68}], "formation_energy_with_fermi_level_at_valence_band_top_eV": {"+2": 1.61, "+1": 1.67, "0": 2.19, "-1": 2.82, "-2": 3.78}, "formation_energy_with_fermi_level_in_mid_gap_eV": 2.0, "growth_for_these_energies": {"favours_the_defect": "most", "chemical_potentials_from_elements_at_0_K_eV": {"Ba": -4.65}, "in_equilibrium_with": ["the phases into which the crystal would decompose, in its place", "solid BaSe from the Materials Project", "solid BaSe₃ from the Materials Project"]}, "unpaired_electrons": {"+2": 0, "+1": 1, "0": 2, "-1": 1, "-2": 0}}, "ground_state": {"method": "r²SCAN+rVV10", "program": "our DFT code", "energy_above_hull_meV_per_atom": 11, "magnetic_order": "none"}, "notes_on_the_results": {"notes": ["Aligned by the mean electrostatic potential, HSE06's valence-band top lies 0.34 eV below r²SCAN+rVV10's, and its conduction-band bottom 0.30 eV above r²SCAN+rVV10's, whose gap is 1.00 eV with the supercell's settings. Unless it is said below, a deep level stays put while those edges move, so its depth changes by that edge's shift.", "At a charge of 0, with two unpaired electrons and 68% of the atoms' spin on eight Se, its 8 nearest Se (at first 3.26 to 3.37 Å away) move by up to 0.1 Å outwards and 0.2 Å inwards. At a charge of −1, with one unpaired electron and 69% of the atoms' spin on seven Se, its 8 nearest Se (at first 3.26 to 3.37 Å away) move by up to 0.1 Å outwards and 0.2 Å inwards. At a charge of +1, with one unpaired electron and 74% of the atoms' spin on five Se, one Se atom nearby moves 1.9 Å towards the site, and then has 2 Se at 2.38 to 2.43 Å. At a charge of +2, one Se atom nearby moves 1.6 Å towards the site, and then has 2 Se at 2.39 to 2.48 Å, while 2 other Se atoms move 0.9 to 1.5 Å towards the site, and 4 atoms have between them formed 2 Se–Se bonds of 2.48 Å. At a charge of −2, its 8 nearest Se (at first 3.26 to 3.37 Å away) move by up to 0.1 Å outwards and 0.1 Å inwards.", "These energies put the crystal 11 meV per atom above its competing phases of other formulas, which is within the functional's error, so it is taken as level with them, which narrows the chemical potentials' range or fixes them.", "The following capture's numbers are only for information, and aren't settled, since its level may in truth be shallow. At a charge of −2 the defect can capture a hole from the valence-band top, which frees 0.96 eV. The atoms then move, by 2.6 amu^½ Å in mass-weighted distance, and give 0.18 eV to phonons, so the emission peaks at 0.78 eV. Of that relaxation, 0.10 eV is the correction for the cell's size, mostly for the ions' polarisation beyond it. The motion and its forces are only those within the cell. They relax too little within the cell for the phonons' energy to be told from noise, but by a classical estimate the band is 0.23 eV wide at half its height at 300 K. As it came, that energy is 16 meV, for a Huang–Rhys factor of 11.3, which is only for information. The two states' parabolas cross 0.86 eV up, which is the classical barrier to capture without light. Any error in HSE06's gap passes into these energies.", "That near the valence-band top, and at so high a charge, (+2/+1) may not lie in the gap at all, given the error of the correction for the cell's size.", "These numbers aren't settled, and are only for information. With the Fermi level at the valence-band top, the formation energy came out at 1.82 eV at a charge of +3.", "With the Fermi level at the valence-band top, the formation energy is 2.97 eV at a charge of +4. By these runs that charge is never stable, and in a larger cell the defect may not keep it.", "The level (+2/+1) lies inside r²SCAN's own valence band, and would leave the gap if it moved with that edge to HSE06's. The depth of the level (−1/−2) is nearly all the valence-band top's move to HSE06's and the size correction, so it may in truth be shallow. The charge 0 is stable by only 0.05 eV, which is within this method's error, so it may not be stable at all. Each charge's spin was chosen at a k-point that splits degenerate levels, and in PBEsol unless another came close there, so a higher one may be the true one. Only the nearest neighbours are listed, so longer bonds may be left out.", "The remaining notes are on the crystal's structure and ground state.", "At its size, the gap in r²SCAN+rVV10 is typically 20 to 40% too narrow, by our tests, and can be under half the real one."]}, "run_times": {"this_property": ["Our DFT code, r²SCAN single point, 2 runs (6 atoms): 7 s (60 k-points) and 14 s (240 k-points) on 4 vCPUs (AMD EPYC).", "Our DFT code, r²SCAN single point with band energies, 5 runs (6 atoms): from 6 s (60 k-points, bands at 15 k-points) to 15 s (60 k-points, bands at 103 k-points) on 4 vCPUs (AMD EPYC), summing to 53 s.", "Our DFT code, HSE06 single point with band energies (6 atoms, 81 k-points, bands at 7 k-points): 2.0 min on 16 vCPUs (AMD EPYC).", "Our DFT code, r²SCAN DFPT Γ-point phonons, permittivity and Born charges with their ground state (6 atoms, 120 k-points, 800-point k-mesh for the density and further k-points of its own for the field's response): 2.3 min on 16 vCPUs (AMD EPYC).", "pydefect, finite-size charge corrections, 24 runs: 2 to 4 s each on 4 vCPUs, summing to 56 s.", "Its runs, timed or not, include those on the perfect crystal, and any on an element, but not those behind its hull of competing phases."]}}